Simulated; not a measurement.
{"formula": "Tl2SnS3", "space_group": "C2/m", "property": "relaxed structure and ground state", "method": {"name": "revPBE+D3", "program": "dft", "in_general": "The crystal is relaxed with density functional theory in a plane-wave PAW code, using revPBE+D3, with spin. That is revPBE, a GGA functional, with the D3(BJ) correction for dispersion forces. DFT starts from a learned potential's guess (PET-MAD or PET-OMat) where that lies near the starting structure, and from the starting structure too where the guess goes far. A few collinear magnetic orders are tried wherever a moment survives, and the relaxation keeps the starting symmetry unless such an order lowers it. All this is at 0 K, for perfectly ordered crystals, without zero-point energy, spin–orbit coupling or a Hubbard U.", "caveats": ["Spin–orbit coupling, which is left out, may narrow this gap. In our tests on 202 insulators with thallium, pooled over methods from PBE and r²SCAN to hybrids and G₀W₀, it took 0.15 eV off the gap in the median, and up to 1.0."]}, "caution": "Some of these results are doubtful; see the notes after them.", "structure": {"cell": {"a": 23.393, "b": 3.943, "c": 7.574, "beta": 97.16}, "sites": [["Tl", "4i", 0.0067, 0, 0.2541], ["Tl", "4i", 0.1701, 0, 0.8187], ["Sn", "4i", 0.3483, 0, 0.6954], ["S", "4i", 0.217, 0, 0.3185], ["S", "4i", 0.405, 0, 0.4557], ["S", "4i", 0.4101, 0, 0.9711]], "relaxed_in": "revPBE+D3", "starting_structure": "a measured one from the Crystallography Open Database", "before_relaxation": {"space_group": "C2/m", "cell": {"a": 23.052, "b": 3.837, "c": 7.386, "beta": 94.04}, "sites": [["Tl", "4i", 0.0059, 0, 0.2525], ["Tl", "4i", 0.1636, 0, 0.7875], ["Sn", "4i", 0.3509, 0, 0.7188], ["S", "4i", 0.2141, 0, 0.288], ["S", "4i", 0.4106, 0, 0.472], ["S", "4i", 0.413, 0, 0.9884]]}}, "values": {"volume_Å3_per_atom": 28.88, "density_g_per_cm3": 5.98, "formation_energy_eV_per_atom": -0.469, "band_gap_eV": 1.11, "least_direct_gap_eV": 1.11, "magnetic_order": "none"}, "measured": ["Measured at an unlisted temperature: a = 23.052 Å, b = 3.837 Å, c = 7.386 Å and β = 94.04° (Monatshefte für Chemie 115, 1133, 1984; COD 1540278). The relaxed volume is 6.4% larger. In the measured cell, the relaxed fractional coordinates put every atom within 0.27 Å of its measured place."], "notes_on_the_results": {"notes": ["Relaxed Tl₂SnS₃: space group C2/m, 12 atoms in the primitive cell, 28.88 Å³ per atom, 5.98 g/cm³", "Neighbours: Tl1 has 8 S at 3.38 to 3.58 Å and 2 Tl at 3.78 and 3.82 Å [TlS₈ cube]. Tl2 has 7 S at 3.22 to 3.81 Å [1 more S at 4.07 Å]. Sn has 4 S (1 at 2.38, 1 at 2.39 and 2 at 2.49 Å) [SnS₄ tetrahedron, angles 105 to 111°]. S1 has 2 Sn at 2.49 Å (105° apart) and 3 Tl (2 at 3.55 and 1 at 3.81 Å). S2 has 1 Sn at 2.38 Å and 6 Tl (2 at 3.22, 2 at 3.44 and 2 at 3.58 Å). S3 has 1 Sn at 2.39 Å and 6 Tl (2 at 3.27, 2 at 3.38 and 2 at 3.52 Å). The shortest Tl–Sn distance is 3.90 Å and Sn–Sn 3.94 Å.", "Formation energy: −0.469 eV per atom, from hcp Tl (space group P6_3/mmc), white Sn (space group I4_1/amd; revPBE+D3 puts this form 96 meV per atom lower than grey Sn) and orthorhombic S₈ (space group Fddd).", "D3's coefficients for Tl aren't steady in this crystal. As its lengths go from 85% to 102%, their change moves D3's energy by 81 meV per atom, by the program s-dftd3. In our tests of HSE06+D3, crystals in which it moved by over 8 meV per atom typically came out 2% larger in volume than in r²SCAN+rVV10, and others 3% smaller. So this cell and its energy may be false.", "Magnetism: no moments survive from a start with parallel spins.", "Band gap (revPBE+D3): 1.11 eV, direct, at Γ. Spin–orbit coupling, which is left out, may narrow this gap. In our tests on 202 insulators with thallium, pooled over methods from PBE and r²SCAN to hybrids and G₀W₀, it took 0.15 eV off the gap in the median, and up to 1.0."], "on_the_method": {"caveats": ["D3's coefficients for Tl aren't steady in this crystal. As its lengths go from 85% to 102%, their change moves D3's energy by 81 meV per atom, by the program s-dftd3. In our tests of HSE06+D3, crystals in which it moved by over 8 meV per atom typically came out 2% larger in volume than in r²SCAN+rVV10, and others 3% smaller. So this cell and its energy may be false.", "D3's coefficients change steeply with this crystal's size, which may have given it a false cell, energy, modulus or magnetic order."]}}, "run_times": {"this_calculation": ["revPBE+D3 single point (12 atoms, 36 k-points, spin-polarised): 9 s on 4 vCPUs (AMD EPYC).", "revPBE+D3 relaxation, 2 runs (12 atoms): 22 s (120 k-points, 2 steps) and 36 s (60 k-points, 13 steps) on 16 vCPUs (Intel Xeon).", "revPBE+D3 single point with band energies, 2 runs (12 atoms, 36 k-points): 5 s (bands at 13 k-points) and 10 s (bands at 75 k-points) on 4 vCPUs (AMD EPYC).", "s-dftd3, D3 dispersion energies at several volumes (12 atoms): 1 s on 4 vCPUs (AMD EPYC).", "Together these used 17 vCPU-minutes."]}}